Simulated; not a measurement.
{"fragment": "BHCl", "formula": "BHCl", "face": "W(110)", "about": "Part of a network of reactions for the thermal atomic layer deposition of W on itself. The slab was cut from the crystal at rev-vdW-DF2's lattice (a = 3.172 Å), and is 6.7 Å thick, with its lowest 50% of atoms held. In rev-vdW-DF2's tests of this slab with Cl, CO and an adatom, a finer k-mesh than the energies' moved an energy of adsorption by up to 0.04 eV (2.1%), a wider cell (where the site was the same) by 0.010 eV (0.5%), and more held layers by 0.02 eV (0.8%), where the percentages are of those energies' mean size.", "method": "Plane-wave PAW DFT. rev-vdW-DF2 made the structures and vibrations, from starts that learned potentials proposed, and r²SCAN+rVV10, optB88-vdW and RPBE are single points on those structures. optB88-vdW is close kin to rev-vdW-DF2, so their agreement shows little, and RPBE has no dispersion, so it binds large fragments too weakly. A star marks what is adsorbed. Each fragment is alone in its cell on a clean face, where a film that grows is crowded and rough. Energies are electronic, with no zero-point energy unless they say so. The slab is W64, with its lowest 32 atoms held, in a cell of 1.14 nm² by 22.5 Å, with a dipole correction. Its k-mesh is 3×3 for structures and 3×3 for energies, which are extrapolated from a Gaussian smearing of 0.2 eV. Each energy had a search for lower electronic states. rev-vdW-DF2's also tested for a magnet, and the other methods have spin only where it found one. Free molecules and solids were relaxed in rev-vdW-DF2 too, in cells and meshes of their own, and each method has one cutoff for them and the slab. Atoms count as bonded within 1.22 times the sum of their covalent radii plus 0.1 Å, and hollows of different stacking aren't told apart. Wavenumbers are with the slab held still, so by the reduced mass the stretch of a bond to one of its atoms is too low, by up to about half where that atom is much the lighter.", "search": "The learned potential PET-MAD relaxed 40 starts, which were made by docking it at random sites. It then tried 16 changes to the lowest. Another learned potential relaxed 96 more starts. DFT relaxed 5 of the proposed structures.", "known_errors": ["Against 9 binding energies of H, O and small molecules on Ru, Rh and Ir, derived from measurements, the mean absolute error was 0.33 eV (29% of the mean size) in rev-vdW-DF2, 0.49 (43%) in r²SCAN+rVV10, 0.33 (29%) in optB88-vdW and 0.29 (25%) in RPBE. In rev-vdW-DF2, all of them were too strong. RPBE's error is mostly that of NH₃ and two alkanes, which it binds too weakly or not at all. In rev-vdW-DF2, 7 differences between them of over 0.2 eV (0.61 on average) were 25% off, and 100% had the right sign. So rev-vdW-DF2 missed our pass mark (0.2 eV and 25%, with differences under 50% off and 85% right in sign). Trends between faces are barely tested. No measured case had a halogen, a precursor or a large ligand, or was on Mo or a compound.", "A random 75 early fragments were searched again, about three times as hard and from another seed. In rev-vdW-DF2 that found a state over 0.1 eV lower (3% of a mean formation energy) in 6 of them, by at most 0.8 eV. The larger ones among them had had about 50 to 65 starts on PET-MAD, where later ones have 112."], "first_starts_that_became_something_else_on_PET-MAD": {"BH* + Cl*": 5}, "formation_energy_eV": {"reaction": "BH3(g) + HCl(g) → BHCl* + 1.5 H2(g)", "rev-vdW-DF2": -3.14, "r²SCAN+rVV10": -3.42, "optB88-vdW": -2.99, "RPBE": -2.52, "range": "0.90 eV, 30% of their mean size (0.43 eV without RPBE)", "signs": "agree"}, "in_rev-vdW-DF2": {"bonded": "B to 4 W; H to 1 W; Cl to 1 W", "bonds_to_the_slab_Å": {"B1–W(s)": [2.15, 2.27, 2.72, 2.72], "H2–W(s)": [1.93], "Cl3–W(s)": [2.89]}, "own_bonds_Å": {"B1–H2": 1.29, "B1–Cl3": 1.8}, "bader_charge_e": -0.73, "bader_charges_e": {"B1": 0.41, "H2": -0.49, "Cl3": -0.64}, "work_function_eV": {"clean": 5.02, "with_it": 4.92}, "d_band_centre_of_the_bonded_atoms_when_clean_eV": 0.0, "largest_move_of_a_slab_atom_Å": 0.08, "wavenumbers_cm-1": "54 56 166 220 420 456 813 1306 1912", "poses_and_their_eV_above_it_on_the_structures_mesh": [["B to 4 W; H to 1 W; Cl to 1 W", 0.0], ["B to 3 W; H to 1 W; Cl to 1 W", 0.19], ["B to 3 W; H to 1 W; Cl to 1 W", 0.2], ["B to 3 W; H to 1 W", 0.28]], "structure_Å": "B1 0.00 0.00 1.55; H2 -0.71 -1.01 1.95; Cl3 0.70 0.98 2.90; W(s) 1.88 -1.23 0.02; W(s) 0.99 1.39 0.05; W(s) -0.89 -1.26 0.04; W(s) -1.78 1.35 0.02"}, "run_times": ["a search for a fragment's poses with the learned potential PET-MAD (67 atoms): 120 s on 16 vCPUs (Intel Xeon).", "relaxations with a learned potential, and not DFT (67 atoms): 8 s on one shared H100.", "rev-vdW-DF2 relaxation of a slab, 6 runs (64 to 67 atoms): 75 to 358 s each on 16 vCPUs (AMD EPYC, Intel Xeon).", "rev-vdW-DF2 single point on a slab, with a search for lower electronic states, 3 runs (64 to 67 atoms): 35 to 337 s each on 16 vCPUs (AMD EPYC).", "r²SCAN+rVV10 single point on a slab, with a search for lower electronic states, 2 runs (64 to 67 atoms): 196 to 236 s each on 16 vCPUs (Intel Xeon).", "optB88-vdW single point on a slab, with a search for lower electronic states, 2 runs (64 to 67 atoms): 49 to 75 s each on 16 vCPUs (AMD EPYC).", "RPBE single point on a slab, with a search for lower electronic states, 2 runs (64 to 67 atoms): 36 to 51 s each on 16 vCPUs (AMD EPYC).", "rev-vdW-DF2 force constants of an adsorbate by finite differences in the DFT code (67 atoms): 641 s on 16 vCPUs (AMD EPYC)."]}